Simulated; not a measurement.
{"formula": "VRhPt2", "space_group": "Amm2", "property": "Bader charges", "method": {"name": "r²SCAN, with Bader's analysis of the density", "program": "our DFT code", "known_error": "In our tests on over 100 crystals, our DFT code's and VASP's mean charges of an element differed by 0.01 e in the median, and by about 0.3 e at most, in perchlorates, where our DFT code's match a calculation with all the electrons."}, "notes": ["Sites are numbered by element in the order of the structure's list, and are given only where an element's atoms differ by 0.05 e or more.", "A Bader charge is not an oxidation state: in a salt it's usually smaller, and in an alloy it also counts how the atoms share the space.", "Our own script averages the atoms' charges, and gives any maximum of the density on a bond between two like atoms of a non-metal or metalloid to those atoms.", "Electrons between the atoms, as in an electride, count as an atom's unless the density has a maximum there.", "The values leave out spin–orbit coupling.", "The remaining notes are on the crystal's structure and ground state.", "r²SCAN can give a metal moments that are too large, or that the real one lacks, and can choose the wrong order."], "structure": {"cell": {"a": 4.389, "b": 5.497, "c": 9.47}, "sites": [["V", "2a", 0, 0, 0], ["V", "2b", 0.5, 0, 0.3302], ["Rh", "4d", 0, 0.2478, 0.251], ["Pt", "2a", 0, 0, 0.4962], ["Pt", "2b", 0.5, 0, 0.8325], ["Pt", "4e", 0.5, 0.2459, 0.0825]], "relaxed_in": "r²SCAN", "starting_structure": "a calculated one from the Open Quantum Materials Database"}, "values": {"mean_charges_e": {"V": 1.39, "Rh": -0.23, "Pt": -0.58}, "charges_of_unlike_sites_e": {"Pt1": -0.62, "Pt2": -0.61, "Pt3": -0.54}, "mean_basin_volumes_Å3": {"V": 9.0, "Rh": 14.7, "Pt": 16.7}}, "ground_state": {"method": "r²SCAN", "program": "our DFT code", "energy_above_hull_meV_per_atom": 18, "magnetic_order": "ferrimagnetic"}, "run_times": {"this_property": ["Our DFT code, r²SCAN single point with Bader charges (8 atoms, 768 k-points, spin-polarised): 64 s on 16 vCPUs (AMD EPYC)."]}}